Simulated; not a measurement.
{"material": "amorphous Hf₅₃Zr₄₇ oxynitride with 25% N", "family": "amorphous high-κ oxides", "design": {"base": "Hf", "second": "Zr", "second_percent": 47, "third": null, "third_percent": 0, "fourth": null, "fourth_percent": 0, "nitrogen": 25}, "nominal_atomic_percent": {"Hf": 19.08, "N": 16.0, "O": 48.0, "Zr": 16.92}, "method": "One cell of this glass, which learned potentials quenched from the melt and DFT then relaxed. One cell's values scatter about the glass's. Springs kept the hot anions from pairing. So fast a quench leaves more disorder than a real glass has, and the composition may really crystallise or unmix. VASP then calculated the cells in r²SCAN+rVV10 at one k-point, without spin. A cell counts as relaxed if no force is over 0.15 eV/Å. A learned potential proposes how the ions follow a strain or a field, and directions in which it slides are pinned. That can leave one cell's modulus a fifth too high. The moduli are Voigt's averages, an upper bound. Neighbours are counted within 1.32 times the cation's usual distance to its three nearest anions, and their means are over the cations. The mean bond length averages each kind of bond's median. The formation energy is from the elements' crystals and molecules, whose runs had their own cutoff and k-meshes, with no correction. The electrons' responses are plain r²SCAN's. The spectrum is of independent electrons on a finer mesh, with the empty bands raised by HSE06's shift. Tauc's line is fitted where α is 30,000 to 200,000 per cm, and no gap is given where it ends well below the cells' lowest transitions. The index is at 633 nm, from ε∞ in a finite field, with that spectrum's dispersion.", "check_against_measurements": {"summary": "Against measurements on dense films and bulk glasses of oxides and oxynitrides, this method's mean error, and its root-mean-square error in a change, were: density 1% low and 5% (45 cases); Young's modulus 18% low and 21% (29 cases); index 1% high and 3% (34 cases); dielectric constant κ 3% low and 37% (76 cases); Tauc gap 13% low and 23% (31 cases, and 1 with no value). Over amorphous materials of all sorts, they were 1% high and 2% for 50 bond lengths, and 1% high and 13% for 53 coordination numbers. No formation energy or thermal conductivity was compared.", "properties": {"density": {"bar": "met", "least_change_taken_as_resolved": "12%"}, "Young's modulus": {"bar": "missed, with an error in a change of 21% (23% among films), against a bar of 11% and 64% for predicting no change", "least_change_taken_as_resolved": "26%"}, "refractive index": {"bar": "missed, with an error in a change of 4.1% among films, against a bar of 3.5% and 19% for predicting no change", "least_change_taken_as_resolved": "7%"}, "dielectric constant κ": {"bar": "missed, with an error in a change of 37% (45% among films), against a bar of 15% and 90% for predicting no change", "least_change_taken_as_resolved": "57%"}, "Tauc gap": {"bar": "missed, with an error in a change of 23%, against a bar of 9% and 39% for predicting no change", "least_change_taken_as_resolved": "26%"}, "mean bond length": {"bar": "missed, with an error in a change of 2.7% among films, against a bar of 2% and 22% for predicting no change", "least_change_taken_as_resolved": "4%"}, "mean coordination number": {"bar": "missed, with an error in a change of 13% (15% among films), against a bar of 10% and 69% for predicting no change", "least_change_taken_as_resolved": "17%"}}}, "known_limit": "In the comparison with measurements, five of nine films with much La or Zr had a calculated κ of 1.6 to 1.8 times the measured one, though two of LaLuO₃ had a third too little. So a rise in κ that comes from adding either may not be real.", "atoms_in_the_cell": {"Hf": 19, "N": 16, "O": 48, "Zr": 17}, "density_g_per_cm3": 7.651, "youngs_modulus_gpa": 111.832, "mean_coordination": 6.083, "mean_bond_length_angstrom": 2.121, "formation_energy_ev_per_atom": -3.109, "bulk_modulus_gpa": 117.76, "shear_modulus_gpa": 41.675, "failures": [], "structure_from_the_learned_potential": {"cubic_cell_side_angstrom": 10.869, "positions_angstrom": {"Hf": [[0.735, 8.462, 7.337], [4.177, 1.28, 4.902], [9.683, 3.113, 3.177], [7.68, 1.466, 5.424], [7.732, 8.731, 0.074], [4.714, 3.131, 0.257], [7.927, 1.286, 0.266], [0.171, 7.261, 10.182], [3.303, 6.594, 9.296], [1.089, 4.54, 0.954], [8.32, 4.638, 10.6], [5.467, 6.158, 0.923], [9.327, 6.485, 2.009], [3.745, 8.882, 4.434], [2.542, 7.096, 1.721], [1.007, 6.1, 4.266], [8.252, 7.726, 7.26], [10.29, 10.686, 5.275], [6.469, 2.598, 2.718]], "N": [[7.512, 8.964, 8.758], [6.744, 7.456, 5.88], [5.499, 5.05, 5.185], [0.478, 6.189, 2.283], [0.886, 0.23, 0.819], [7.427, 9.551, 1.959], [9.687, 9.065, 6.753], [3.038, 8.993, 8.679], [9.021, 0.811, 6.811], [10.295, 1.857, 4.723], [1.521, 3.554, 9.992], [5.922, 1.458, 1.028], [10.566, 4.545, 4.499], [5.599, 4.292, 1.819], [7.404, 6.509, 0.276], [9.037, 10.474, 10.819]], "O": [[3.958, 7.57, 0.229], [9.373, 2.629, 10.497], [8.734, 4.464, 1.807], [10.213, 5.514, 0.038], [5.786, 9.49, 10.841], [1.257, 10.2, 6.43], [7.498, 2.979, 7.075], [6.133, 0.851, 3.784], [2.745, 5.02, 1.986], [4.376, 2.7, 9.107], [9.247, 4.465, 8.683], [4.42, 5.119, 10.404], [2.274, 1.884, 4.132], [9.58, 8.268, 3.176], [8.773, 5.811, 6.467], [0.456, 6.916, 6.017], [3.103, 2.336, 1.171], [5.509, 8.965, 3.596], [3.509, 7.52, 5.849], [9.612, 7.994, 0.619], [5.149, 7.159, 8.495], [8.393, 1.801, 2.185], [7.669, 1.079, 9.026], [4.982, 0.156, 8.333], [5.781, 1.462, 6.229], [2.422, 4.749, 4.719], [7.754, 3.291, 4.283], [2.174, 0.807, 9.302], [0.325, 10.511, 3.378], [0.22, 9.187, 9.197], [4.686, 2.858, 3.772], [0.377, 2.83, 1.805], [3.673, 10.786, 3.385], [1.851, 6.23, 10.761], [8.355, 10.453, 4.613], [1.204, 8.519, 0.801], [3.523, 10.433, 1.018], [10.561, 1.131, 8.757], [2.179, 7.941, 3.536], [1.327, 6.699, 8.424], [4.466, 6.716, 2.658], [2.951, 1.969, 6.68], [3.944, 10.296, 5.86], [6.827, 3.317, 10.06], [3.461, 5.14, 7.809], [7.713, 6.545, 3.359], [0.682, 3.628, 7.226], [9.75, 6.99, 8.567]], "Zr": [[5.475, 10.435, 1.972], [2.949, 10.821, 7.603], [5.379, 9.161, 8.96], [6.025, 1.988, 8.195], [0.519, 1.808, 10.443], [9.126, 2.483, 8.209], [9.24, 10.352, 8.537], [1.028, 3.05, 5.244], [10.334, 9.747, 1.69], [4.987, 6.476, 6.525], [7.608, 8.717, 3.803], [4.196, 4.796, 3.568], [2.234, 9.928, 10.512], [10.529, 5.452, 7.376], [7.465, 5.408, 4.962], [2.192, 0.946, 2.279], [2.608, 3.378, 8.287]]}}, "structure_relaxed_by_dft": {"cubic_cell_side_angstrom": 10.88, "positions_angstrom": {"Hf": [[0.772, 8.455, 7.353], [4.206, 1.28, 4.911], [9.687, 3.111, 3.147], [7.736, 1.473, 5.417], [7.701, 8.744, 0.073], [4.671, 3.106, 0.259], [7.92, 1.335, 0.227], [0.156, 7.285, 10.203], [3.313, 6.542, 9.345], [1.072, 4.598, 0.956], [8.338, 4.641, 10.601], [5.47, 6.151, 0.949], [9.311, 6.519, 1.999], [3.738, 8.909, 4.472], [2.544, 7.149, 1.736], [1.027, 6.084, 4.27], [8.289, 7.723, 7.273], [10.31, 10.649, 5.24], [6.461, 2.585, 2.725]], "N": [[7.535, 8.979, 8.755], [6.756, 7.407, 5.916], [5.494, 5.029, 5.214], [0.442, 6.246, 2.275], [0.867, 0.241, 0.789], [7.307, 9.452, 1.96], [9.717, 9.069, 6.75], [3.009, 9.044, 8.669], [9.125, 0.817, 6.798], [10.284, 1.832, 4.69], [1.564, 3.624, 9.995], [5.91, 1.455, 1.024], [10.611, 4.516, 4.47], [5.565, 4.274, 1.826], [7.422, 6.501, 0.284], [8.996, 10.482, 10.857]], "O": [[3.969, 7.542, 0.248], [9.397, 2.659, 10.457], [8.754, 4.479, 1.802], [10.222, 5.533, 0.033], [5.756, 9.532, 10.788], [1.267, 10.198, 6.408], [7.583, 2.971, 7.064], [6.134, 0.842, 3.774], [2.691, 5.078, 2.067], [4.41, 2.724, 9.098], [9.223, 4.51, 8.684], [4.419, 5.105, 10.432], [2.287, 1.886, 4.131], [9.559, 8.331, 3.154], [8.852, 5.831, 6.439], [0.491, 6.903, 6.03], [3.078, 2.298, 1.196], [5.505, 8.988, 3.682], [3.514, 7.53, 5.885], [9.593, 8.021, 0.592], [5.115, 7.175, 8.526], [8.39, 1.811, 2.146], [7.729, 1.086, 8.995], [4.992, 0.195, 8.324], [5.823, 1.494, 6.219], [2.432, 4.741, 4.775], [7.773, 3.291, 4.261], [2.211, 0.867, 9.32], [0.384, 10.546, 3.339], [0.238, 9.204, 9.21], [4.704, 2.868, 3.806], [0.346, 2.857, 1.737], [3.675, 10.785, 3.42], [1.844, 6.283, 10.803], [8.353, 10.455, 4.621], [1.183, 8.552, 0.796], [3.467, 10.361, 1.071], [10.597, 1.107, 8.822], [2.18, 7.944, 3.565], [1.336, 6.691, 8.457], [4.481, 6.722, 2.684], [2.937, 1.974, 6.659], [3.987, 10.314, 5.896], [6.843, 3.291, 10.109], [3.465, 5.126, 7.821], [7.736, 6.543, 3.389], [0.545, 3.542, 7.258], [9.786, 7.02, 8.57]], "Zr": [[5.447, 10.431, 1.964], [2.939, 10.85, 7.593], [5.419, 9.201, 8.9], [6.081, 1.999, 8.194], [0.551, 1.857, 10.489], [9.259, 2.519, 8.166], [9.27, 10.388, 8.524], [1.005, 3.008, 5.254], [10.365, 9.761, 1.633], [4.955, 6.44, 6.561], [7.58, 8.7, 3.836], [4.191, 4.791, 3.587], [2.213, 9.959, 10.488], [10.569, 5.46, 7.415], [7.462, 5.419, 5.003], [2.161, 0.884, 2.326], [2.621, 3.349, 8.295]]}}, "run_times": ["melt and quench on the learned potential PET-MAD-S 1.6 (with VASP's single points, to correct its pressure), 6 runs (100 atoms): 5,744 to 8,876 s each on 4 vCPUs (AMD EPYC).", "r²SCAN+rVV10 relaxation in VASP, 6 runs (100 atoms): 529 to 1,305 s each on 16 vCPUs (AMD EPYC).", "r²SCAN response to a field in VASP, 4 runs (100 atoms): 1,483 to 2,143 s each on 16 vCPUs (AMD EPYC).", "r²SCAN+rVV10 force constants in VASP, 4 runs (100 atoms): 546 to 637 s each on 16 vCPUs (AMD EPYC, Intel Xeon).", "r²SCAN+rVV10 elastic constants in VASP, 6 runs (100 atoms): 880 to 1,499 s each on 16 vCPUs (AMD EPYC, Intel Xeon).", "HSE06 levels in VASP, 4 runs (100 atoms): 206 to 336 s each on 16 vCPUs (AMD EPYC).", "r²SCAN optical spectrum in VASP, 4 runs (100 atoms): 595 to 975 s each on 16 vCPUs (AMD EPYC)."]}